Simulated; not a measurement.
{"formula": "ScTaMn4", "space_group": "R3m", "property": "plasma frequency and Fermi velocity", "method": {"name": "r²SCAN", "program": "The DFT code and BoltzTraP2 26.3.1", "known_error": "In our tests on 28 metals, its plasma frequencies missed the measured ones by 13% in the median and were mostly too high, most of all in the magnets Fe and FeSn, at 1.7 and 2.6 times the measured."}, "notes": ["BoltzTraP2 interpolated the bands from 231 irreducible k-points. The sums over the Fermi surface are at 300 K, without spin–orbit coupling. The plasma frequency is Drude's, unscreened. All electrons are taken to have one mean free path λ, which isn't calculated. Correlations that make electrons heavier are left out.", "These are the figures of the magnetic order that is given, and can change much with that order.", "The remaining notes are on the crystal's structure and ground state.", "The magnetic orders were compared without spin–orbit coupling, which is strong on Ta, and can change which is lowest.", "r²SCAN can give a metal moments that are too large, or that the real one lacks, and can choose the wrong order."], "structure": {"cell": {"a": 5.105, "c": 11.855}, "sites": [["Sc", "3a", 0, 0, 0], ["Ta", "3a", 0, 0, 0.2503], ["Mn", "3a", 0, 0, 0.6268], ["Mn", "9b", 0.1664, 0.8336, 0.4607]], "relaxed_in": "r²SCAN", "starting_structure": "a calculated one from the Alexandria database"}, "values": {"plasma_frequency_eV": 2.98, "rms_fermi_velocity_1e5_m_per_s": 3.09, "resistivity_times_mean_free_path_1e-16_ohm_m2": 18.9, "lowest_plasma_frequency_eV": 2.79, "highest_plasma_frequency_eV": 3.31, "resistivity_times_mean_free_path_along_best_axis_1e-16_ohm_m2": 15.8, "resistivity_times_mean_free_path_along_worst_axis_1e-16_ohm_m2": 21.0, "spin_polarisation_of_current_percent": 60}, "ground_state": {"method": "r²SCAN", "program": "dft", "energy_above_hull_meV_per_atom": 83, "magnetic_order": "ferrimagnetic"}, "notes_on_the_results": {"notes": ["The plasma frequency is 2.79 eV in the ab plane and 3.31 along c, with a root mean square of 2.98.", "The resistivity times λ is 21.0 × 10⁻¹⁶ Ω m² in the ab plane and 15.8 along c, with a harmonic mean of 18.9.", "The mean plasma frequency is 2.66 eV for the majority spin and 1.33 eV for the minority spin, which add in squares. In these sums the two spins have 0.44 and 0.09 states per eV and atom, with root-mean-square velocities of 3.03 and 3.35 × 10⁵ m/s. With one relaxation time, the current's spin polarisation is 60%, in favour of the majority spin.", "The remaining notes are on the crystal's structure and ground state.", "The crystal's relaxation began in space group F-43m with 6 atoms in the primitive cell, and didn't keep that symmetry."]}, "run_times": {"this_property": ["r²SCAN single point with band energies, 3 runs (6 atoms, 10×10×10 k-mesh, spin-polarised): from 12 s (bands at 111 k-points) to 24 s (bands at 231 k-points) on 16 vCPUs (AMD EPYC), summing to 56 s.", "BoltzTraP2, band interpolation and Boltzmann transport, 2 runs (6 atoms, 10 bands): 5 s (111 irreducible k-points) and 6 s (231 irreducible k-points) on 4 vCPUs (AMD EPYC).", "Together these used 16 vCPU-minutes."]}}